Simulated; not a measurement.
{"formula": "CrRhPt", "space_group": "C2/m", "property": "orbital make-up of the electronic states", "method": {"name": "r²SCAN, with Löwdin's projections of the states", "program": "our DFT code", "known_error": "In our tests on 61 crystals, our DFT code and VASP agreed within 0.05 eV on a centre and 1 point on a share nine times in ten, but another choice of orbitals often changes a share by 10 to 60% of itself, and typically moves a centre by 0.1 eV, or by 0.3 for an early metal's d and 0.7 for a metal's p."}, "notes": ["Our DFT code projects the states on free atoms' orbitals, made orthogonal by Löwdin's method, and our own script averages over energy, so counts and shares are approximate.", "A shell's centre is the mean energy of the middle 80% of its filled states, over all its element's atoms, and its marks are the means around their 10% and 90% points. Its count includes its share of the bonds, so a formally empty shell has one too.", "Energies are from the Fermi level, and states are counted down to −12 eV, or −17 for Cr 3d. A shell may have gaps between its marks, so its centre is a mean and needn't be a level. Weight in a distant band can pull a mark far out, and the centre too.", "Densities of states are of both spins, and are converged to about 5%, except beside narrow peaks and in dips. Those at the Fermi level are averaged over about 0.1 eV, so beside a steep edge they take in its tail.", "The rest of the states lies in shells that aren't named, such as most elements' outer s, or in no orbital, as between the atoms. Most metals' empty p shells aren't projected on, so their neighbours' counts and shares take in part of that weight.", "These states are calculated without spin–orbit coupling, which would split Pt 5d.", "The remaining notes are on the crystal's structure and ground state.", "r²SCAN puts the magnetic metals Cr, Fe and Co too low in energy beside many of their compounds, so one that has been made can seem unstable, most of all where that element is among its competing phases.", "r²SCAN can give a metal moments that are too large, or that the real one lacks, and can choose the wrong order.", "r²SCAN's large moments on Cr made several metals' volumes over 5% too large in our tests."], "caution": "The crystal's structure or ground state is in some doubt; see the notes after the results.", "values": {"filled_shells": {"Cr 3d": {"electrons_per_atom": 4.9, "centre_eV": -2.2, "lower_mark_eV": -4.8, "upper_mark_eV": -0.6}, "Rh 4d": {"electrons_per_atom": 8.3, "centre_eV": -2.67, "lower_mark_eV": -5.2, "upper_mark_eV": -0.7}, "Pt 5d": {"electrons_per_atom": 8.9, "centre_eV": -3.79, "lower_mark_eV": -5.8, "upper_mark_eV": -1.2}}, "states_at_the_fermi_level_per_eV_per_atom": 0.64, "mean_states_per_eV_per_atom_in_ranges_from_the_fermi_level": {"−1.5 to 0 eV": 1.34, "−0.3 to 0 eV": 0.75, "0 to 0.3 eV": 0.63, "0 to 1.5 eV": 0.69}, "shares_at_the_fermi_level_percent": {"Rh 4d": 38, "Cr 3d": 30, "Pt 5d": 20, "the rest": 12}, "states_at_the_fermi_level_per_eV_per_atom_of_its_element": {"Cr 3d": 0.58, "Rh 4d": 0.73, "Pt 5d": 0.39}}, "structure": {"cell": {"a": 11.694, "b": 2.713, "c": 5.431, "beta": 103.44}, "sites": [["Cr", "4i", 0.0005, 0, 0.2589], ["Rh", "4i", 0.3395, 0, 0.4204], ["Pt", "4i", 0.341, 0, 0.9191]], "relaxed_in": "r²SCAN", "starting_structure": "a calculated one from the Alexandria database"}, "ground_state": {"method": "r²SCAN", "program": "our DFT code", "energy_above_hull_meV_per_atom": 33, "magnetic_order": "antiferromagnetic"}, "notes_on_the_results": {"notes": ["Within 1.5 eV of the Fermi level the density of states, per eV and atom and averaged over about 0.1 eV, is highest (1.70) at −1.30 eV. Within 1.5 eV of the Fermi level it is lowest (0.52) at the upper end of that range.", "The remaining notes are on the crystal's structure and ground state.", "Another structure of this formula, one from our own calculations in space group Cmcm, lies 14 meV per atom below the crystal."]}, "run_times": {"this_property": ["Our DFT code, r²SCAN single point with density of states (12 atoms, 294 k-points, 2,028-point k-mesh for the density of states, spin-polarised): 4.3 min on 16 vCPUs (AMD EPYC)."]}}